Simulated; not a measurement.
{"formula": "Ti2WO6", "space_group": "C2/m", "property": "electric field gradients and quadrupole couplings", "method": {"name": "r²SCAN+U (U = 1.4 eV on Ti and 3 eV on W)", "program": "dft", "known_error": "In our tests on 74 crystals, none a known magnet or with a U, 83 quadrupole couplings lay typically 10% from the measured ones, but small ones can be far off, and in four salts with nearly degenerate d orbitals Fe's Mössbauer splittings were mostly 1.6 to 3 times too large."}, "notes": ["The gradients are for atoms at rest. Vzz is the tensor's principal value of largest size. A coupling is the size of eQVzz/h, for the isotope's tabulated quadrupole moment Q (Stone, IAEA, INDC(NDS)-0833, 2021). A site's number counts its element's sites in the structure's order.", "Spin–orbit coupling is left out, which can move the gradients at and beside W. In our tests it moved some heavy elements' by next to nothing, and Bi's in Bi₂Se₃ by over half.", "We haven't compared a gradient at W with measurement, so the known error doesn't cover it.", "The gradients are those of the magnetic state, whose order, uneven filling of the orbitals or slight distortion can give a site a gradient or an asymmetry that the structure's symmetry forbids. Where it makes a site's atoms differ, the largest is given. An NQR line leaves out the hyperfine field of that order, which would split it.", "The remaining notes are on the crystal's structure and ground state.", "The gap in r²SCAN+U may be too narrow, but a U on Mo or W can also open a gap in a crystal that is really a metal.", "The magnetic orders were compared without spin–orbit coupling, which is strong on W, and can change which is lowest.", "r²SCAN+U can choose the wrong magnetic order, or give one to a crystal that really has none.", "With a U, an order of the d orbitals can distort a crystal far more than it really does."], "caution": "The crystal's structure or ground state is in some doubt; see the notes after the results.", "values": {"sites": {"Ti": {"Vzz_1e21_V_per_m2": 1.41, "asymmetry": 0.55, "Vzz_axis": "at 64° to its shortest bond (to O)", "isotope": "49Ti", "quadrupole_coupling_size_MHz": 8.42, "highest_NQR_line_MHz": 1.75}, "W": {"Vzz_1e21_V_per_m2": -18.3, "asymmetry": 0.69}, "O1": {"Vzz_1e21_V_per_m2": 4.48, "asymmetry": 0.57, "isotope": "17O", "quadrupole_coupling_size_MHz": 2.78, "highest_NQR_line_MHz": 0.789}, "O2": {"Vzz_1e21_V_per_m2": 4.11, "asymmetry": 0.65, "isotope": "17O", "quadrupole_coupling_size_MHz": 2.55, "highest_NQR_line_MHz": 0.714}}}, "structure": {"cell": {"a": 5.029, "b": 8.639, "c": 4.423, "beta": 90.74}, "sites": [["Ti", "4g", 0, 0.3354, 0], ["W", "2c", 0, 0, 0.5], ["O", "4i", 0.3442, 0, 0.2352], ["O", "8j", 0.166, 0.1675, 0.7626]], "relaxed_in": "r²SCAN+U (U = 1.4 eV on Ti and 3 eV on W)", "starting_structure": "a calculated one from the Alexandria database"}, "ground_state": {"method": "r²SCAN+U", "program": "dft", "energy_above_hull_meV_per_atom": 56, "magnetic_order": "ferromagnetic"}, "notes_on_the_results": {"notes": ["The remaining notes are on the crystal's structure and ground state.", "The crystal's structure is within 0.1 Å of space group P-31m.", "The crystal's relaxation began in space group P-31m with 9 atoms in the primitive cell, and didn't keep that symmetry.", "One compound that might be among its lowest competing phases, W₈O₂₁ (from the Materials Project, space group Pbam, with 116 atoms in its primitive cell), went uncalculated, so the energy above the hull may be too low.", "The gap depends on the magnetic order: on the k-points of the final runs in r²SCAN+U, an order with opposed spins at +1.7 meV per W has a gap about 0.5 eV wider than the given order's.", "The electrons with a U may settle in several states, and this is the lowest that a search found in this cell."]}, "run_times": {"this_property": ["r²SCAN+U single point with electric field gradients (9 atoms, 448 k-points, spin-polarised): 22 s on 16 vCPUs (AMD EPYC)."]}}